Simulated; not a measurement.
{"property": "binding of a point defect to a dislocation", "host": "Si", "host_structure": "diamond-cubic", "dislocation": "90° Shockley partial", "burgers_vector": "1/6⟨112⟩, 2.22 Å long", "line": "⟨110⟩", "glide_plane": "{111}", "form": "glide set, with the single-period reconstruction, which in r²SCAN lies 0.06 eV/Å above the lowest form found", "defect": "interstitial Ge", "series": ["Interstitials at the 90° Shockley partial (single period) in Si, by defect", "Interstitial Ge at the dislocations of Si, by dislocation", "Interstitial Ge at the 90° Shockley partial (single period) in diamond-cubic elements, by host"], "definition": "The defect's energy in the perfect crystal less that at its best place found at the core, each over the same cell without it, so that a positive value means attraction. The defect is defined by the atoms added and removed, and may take any shape. The main value has the Fermi level at the middle of each method's own gap, and on each side the charge that HSE06 makes stable there, among those found. The cores' own bands keep their filling.", "cell": "A periodic cell of 576 atoms, 15.4 Å long along the line, has two straight dislocations of opposite sign, joined by a ribbon of intrinsic stacking fault. Each lies 19 Å from the nearest other, and the cell was strained to cancel its mean stress, except along the line. One dislocation takes the defect.", "method": "Plane-wave PAW DFT in our DFT code, at 0 K, with no vibrations or spin–orbit coupling. Every run has a cutoff of 330 eV (the middle of its fade, and below the program's default for many elements) and Gaussian smearing of 0.01 eV. r²SCAN relaxed the structures, at its own lattice. The values in HSE06 and a dielectric-dependent r²SCAN hybrid (8.5% exact exchange, which is 1/ε∞ in r²SCAN) are single points on those. Each supercell's energy follows our DFT code's search for lower electronic states, magnetic ones included. The reference is a perfect supercell of 576 atoms with the same length along the line. Forces are under 0.02 eV/Å, at the k-point (¼, ¼, ¼). Charged cells have Kumagai and Oba's correction, with r²SCAN's static permittivity (a mean of 11.7), and the two cells are aligned by the potential at the atoms farthest from the cores. A charge counts only where our own test finds its carriers bound to the defect, and not spread through the cell or along a core. A carrier that only a hybrid's own relaxation would trap is missed.", "search": "At the core the learned potential PET-MAD made 96 relaxations, from unlike hollows and other places and from random leaps. At each charge of the main search another learned potential relaxed 76 starts. In 160 more in all, the interstitial had changed places with a near atom. DFT relaxed 24 structures: the lowest of those, and at other charges its own lowest. The perfect crystal was searched likewise, with 27 in DFT.", "known_errors": "This kind of calculation missed its small check against measurements. In Si, r²SCAN binds neutral O 44% and neutral B 90% more strongly than measured, and neutral Au 53% more weakly, though measurements average over sites. A weaker check of sites, mostly against images of nitride alloys, passed with 9 of 10: in eight cases in GaN, AlN and diamond (four from one experiment) r²SCAN puts the solute on the observed side of the core, as its size alone would, and in GaN it picks the dislocation that gathers more Al, but not the one that gathers more Mg. Binding energies in other hosts, and the charge levels, are unchecked. In 15 repeats, a cell with 1.8 times the atoms changed r²SCAN's binding by 0.025 eV (3%) on average, and by up to 0.08 eV (20%) for a charged dopant in GaAs. In 5, a longer line changed it by 0.016 eV (1%) on average. In 29 random cases, two searches from different seeds, one twice as wide and neither with exchanges of atoms, gave main values within 0.05 eV in 25. For a vacancy and an interstitial in SiC they differed by 0.6 and 0.7 eV (19 and 66%). In 6 cases the energy at some charge differed by over 0.1 eV, so the other charges and the levels are less sure. On 67 bindings in 14 semiconductors, r²SCAN in VASP differed by 0.024 eV (2%) on average, and at most by 0.18 eV (43%), for Cu in InP. That leaves out five in which VASP ended in another spin state, and those in which it gave no value. In 58 tests of r²SCAN, PBEsol and RPBE on small cells, these settings gave forces within 0.5% of those at 600 eV with the default cores.", "doubts": ["Some of these results are doubtful; see the notes after them."], "charge": {"at_the_core": 0, "in_the_perfect_crystal": 2}, "binding_energy_eV": {"r²SCAN": 2.07, "HSE06": 2.02, "dielectric-dependent r²SCAN hybrid": 2.13}, "agreement": "All find attraction. They span 0.11 eV, or 5% of their mean size.", "by_charge": {"+2": {"r²SCAN at the core": "10 Si at 2.63–3.15 Å, 0.0 μB, and metastable, as freeing carriers to a band gains 0.29 eV", "r²SCAN in the perfect crystal": "5 Si at 2.40–2.81 Å, 0.0 μB"}, "+1": {"r²SCAN at the core": "9 Si at 2.54–3.17 Å, 1.0 μB, and metastable, as freeing carriers to a band gains 0.44 eV", "r²SCAN in the perfect crystal": "4 Si at 2.39–2.43 Å, 1.0 μB"}, "0": {"r²SCAN at the core": "4 Si at 2.40–2.50 Å, 0.0 μB", "r²SCAN in the perfect crystal": "7 Si at 2.37–2.89 Å, 0.0 μB", "binding_eV": {"r²SCAN": 2.18, "HSE06": 2.13}}, "−1": {"r²SCAN at the core": "3 Si at 2.32–2.40 Å, 1.0 μB, but not stable while the clean core is neutral, so the core itself may hold these carriers", "r²SCAN in the perfect crystal": "5 Si at 2.33–2.83 Å, 1.0 μB"}, "−2": {"r²SCAN at the core": "4 Si at 2.43–2.49 Å, 0.0 μB, but not stable while the clean core is neutral, so the core itself may hold these carriers", "r²SCAN in the perfect crystal": "4 Si at 2.39–2.40 Å, 0.0 μB, and metastable, as freeing carriers to a band gains 0.23 eV"}}, "charge_levels": {"about": "Transitions between the charges that count, in eV above the perfect crystal's valence edge, so with no shallow, hydrogen-like ones. HSE06 has only the charges that r²SCAN makes stable, or nearly so, in or near its gap, at the core or in the crystal. The core's are given only within the window in which the clean core stays neutral, as judged by the clean array's bands and by opening a bond to trap two carriers.", "r²SCAN": {"crystal's_gap": 0.77, "in_the_perfect_crystal": {"+2/0": 0.44}, "window": [0.08, 0.59], "at_the_core": "none found", "binding_eV_with_the_Fermi_level_at_the_window's_ends": [1.46, 2.18]}, "HSE06": {"crystal's_gap": 1.15, "in_the_perfect_crystal": {"+2/0": 0.63}, "window": [0.1, 0.98], "at_the_core": "none found", "binding_eV_with_the_Fermi_level_at_the_window's_ends": [1.07, 2.13]}}, "by_place": {"about": "r²SCAN's binding at each unlike place that it relaxed, with the charge 0 there and in the perfect crystal.", "columns": ["x from the core's middle (Å)", "y", "the clean site's volume (% over the crystal's)", "nearest atoms", "binding (eV)"], "rows": [[-1.7, 2.7, 3.1, "4 Si at 2.40–2.50 Å", 2.18], [0.0, 0.8, 1.8, "6 Si at 2.29–2.85 Å", 2.14], [3.0, 0.7, 0.9, "5 Si at 2.38–2.66 Å", 2.1], [3.7, 0.8, 1.2, "3 Si at 2.37–2.66 Å", 2.08], [1.6, -0.5, -0.5, "4 Si at 2.31–2.48 Å", 2.07], [4.0, 3.4, 2.4, "5 Si at 2.43–3.00 Å", 1.95], [1.6, 2.7, 3.1, "4 Si at 2.39–2.49 Å", 1.89], [-3.5, 0.6, 0.7, "3 Si at 2.34–2.82 Å", 1.79], [1.3, -0.4, -0.7, "3 Si at 2.32–2.40 Å", 1.72]]}, "structures_in_r²SCAN": {"about": "Of the main states. Atoms are given in Å from the guest, with z along the line, and at the core y normal to {111}. The crystal's nearest neighbours are 2.36 Å apart. An interstitial's clean site is the six nearest atoms of the clean cell. A Löwdin charge depends on its basis, and suits only a comparison of the two places.", "clean_core": {"period_ang": 3.85, "in_7.70_ang_of_line": {"rings_of_3_4_5_or_7_atoms": {"5": 2, "7": 6}, "atoms_without_their_four_usual_neighbours": {}}, "shortest_and_longest_bonds_ang": {"Si–Si": [2.31, 2.45]}, "least_and_greatest_bond_angle_deg": [97, 134]}, "at_the_core": {"ang_from_the_core's_middle": 3.2, "side": "away from the extra half-plane (stretched)", "clean_site's_Voronoi_volume_percent_over_the_crystal's": 3.1, "electron's_potential_energy_at_the_clean_site_over_the_far_atoms'_eV": -0.2, "nearest_atoms": "4 Si at 2.40–2.50 Å", "host_atoms_that_moved_over_0.3_bonds": 1, "Lowdin_charge_e": -0.07, "moment_added_to_the_cell_muB": 0.0, "atoms": ["Ge 0.00 0.00 0.00", "Si -1.10 0.84 -1.96", "Si -1.12 0.85 1.96", "Si -0.63 -2.35 -0.14", "Si 2.39 0.73 0.14", "Si 0.65 -3.27 1.53", "Si 1.80 -1.88 -2.63", "Si 0.03 0.01 3.84", "Si 0.08 0.01 -3.85", "Si -1.01 3.22 -1.90", "Si -3.40 0.10 -1.94", "Si -1.03 3.23 1.97", "Si -3.42 0.11 1.93", "Si 0.23 -3.36 -2.02", "Si 2.37 3.14 0.11", "Si 3.59 0.02 -1.78", "Si 3.61 0.01 2.09", "Si -2.83 -3.07 -0.04"]}, "in_the_perfect_crystal": {"nearest_atoms": "5 Si at 2.40–2.81 Å", "host_atoms_that_moved_over_0.3_bonds": 1, "Lowdin_charge_e": -0.04, "moment_added_to_the_cell_muB": 0.0, "charge_correction_eV": 0.24, "atoms": ["Ge 0.00 0.00 0.00", "Si 1.12 -0.87 -1.93", "Si -0.03 2.39 0.06", "Si -2.33 -0.82 -0.01", "Si 1.18 -0.82 2.01", "Si -1.14 -1.63 1.99", "Si -0.03 -0.04 -3.81", "Si -1.15 3.11 -1.88", "Si 2.21 3.11 0.06", "Si 3.32 -0.04 -1.88", "Si 1.09 -3.21 -1.88", "Si -1.15 3.12 1.99", "Si -3.43 -0.01 -1.95", "Si 3.41 -0.02 1.99", "Si -0.01 -0.02 3.96", "Si -3.42 -0.02 1.99", "Si -2.29 -3.24 0.03", "Si 1.12 -3.24 1.99"]}}, "notes_on_the_results": {"doubts": ["With the guest taken out again, with or without one displaced atom put back on its site, the dislocation relaxed up to 0.42 eV below the clean cell in r²SCAN. In every method such a fall is taken off the binding of each state whose core has changed in that way, which the main one's hasn't. A state that is only about halfway there is unsure by the whole fall, and a level includes any difference between its two charges' falls."]}, "run_times": ["r²SCAN relaxation of the host alone in the dipole's cell, with a search for lower electronic states, in our DFT code (576 atoms): 340 s on 32 vCPUs (AMD EPYC).", "a search of a defect's sites and shapes, with the learned potential PET-MAD, 2 runs (576 atoms): 388 to 494 s each on 16 vCPUs (AMD EPYC, Intel Xeon).", "r²SCAN relaxation of the defect in the dipole's cell, with a search for lower electronic states, in our DFT code, 24 runs (577 atoms): 27 to 131 s each on one H100.", "relaxations with a learned potential, and not DFT, 17 runs (577 atoms): 5 to 20 s each on one shared H100.", "r²SCAN relaxation of the host after the guest has left, in the dipole's cell, with a search for lower electronic states, in our DFT code, 9 runs (576 atoms): 26 to 148 s each on one H100.", "HSE06 single point of the defect in the dipole's cell, with a search for lower electronic states, in our DFT code, 4 runs (577 atoms): 46 to 50 s each on one H100.", "HSE06 single point of the host alone in the dipole's cell, with a search for lower electronic states, in our DFT code (576 atoms): 47 s on one H200.", "HSE06 single point of the host after the guest has left, in the dipole's cell, with a search for lower electronic states, in our DFT code, 2 runs (576 atoms): 45 to 46 s each on one H100.", "r²SCAN relaxation of carriers that the clean core traps, in the dipole's cell, with a search for lower electronic states, in our DFT code, 2 runs (576 atoms): 328 to 1,663 s each on 32 vCPUs (AMD EPYC).", "dielectric-dependent r²SCAN hybrid single point of the defect in the dipole's cell, with a search for lower electronic states, in our DFT code (577 atoms): 62 s on one H100.", "dielectric-dependent r²SCAN hybrid single point of the host alone in the dipole's cell, with a search for lower electronic states, in our DFT code (576 atoms): 59 s on one H200.", "r²SCAN relaxation of the host alone in the perfect supercell, with a search for lower electronic states, in our DFT code (576 atoms): 321 s on 32 vCPUs (AMD EPYC).", "r²SCAN relaxation of the defect in the perfect supercell, with a search for lower electronic states, in our DFT code, 27 runs (577 atoms): 28 to 135 s each on one H100.", "HSE06 single point of the defect in the perfect supercell, with a search for lower electronic states, in our DFT code, 5 runs (577 atoms): 47 to 461 s each on one H100.", "HSE06 single point of the host alone in the perfect supercell, with a search for lower electronic states, in our DFT code (576 atoms): 47 s on one H100.", "dielectric-dependent r²SCAN hybrid single point of the defect in the perfect supercell, with a search for lower electronic states, in our DFT code (577 atoms): 61 s on one H100.", "dielectric-dependent r²SCAN hybrid single point of the host alone in the perfect supercell, with a search for lower electronic states, in our DFT code (576 atoms): 56 s on one H200."]}